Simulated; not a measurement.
{"formula": "K2ReS4", "space_group": "P2_1/m", "property": "magnetic ground state among collinear orders", "method": {"name": "r²SCAN+rVV10", "program": "dft", "known_error": "On metals with no moment on V to Ni or in an f shell in our tests, it told rightly whether a magnet has a net moment or is an antiferromagnet in 4 of 7, gave moments to 7 of 18 that have no magnetic order, and made weak magnets' moments several times too large. Its competing phases and elements may have used any of our builds. Put on one zero, their energies agreed within 0.13 meV per atom in nine of ten, but about one magnetic run in fifty ended in another state."}, "notes": ["The moments are spins alone, and a site's is that within a sphere whose radius is about 0.4 of its atom's shortest bond.", "A label such as S1 counts that element's sites, in the structure's order.", "The values with spin–orbit coupling rest on a further run, with no atom moved and the spins started along c. All the others leave it out.", "The polarisation is averaged over about 0.1 eV.", "The magnetic orders were compared without spin–orbit coupling, which is strong on Re, and can change which is lowest.", "r²SCAN+rVV10 can give a metal moments that are too large, or that the real one lacks, and can choose the wrong order."], "caution": "Some of these results are doubtful; see the notes after them.", "values": {"magnetic_order": "ferromagnetic", "kind_of_order_is_decided_in_this_method": true, "net_moment_μB_per_formula_unit": 1.0, "magnetisation_T": 0.062, "site_moments_μB": {"Re": 0.45, "S1": 0.04}, "spin_polarisation_at_fermi_level_percent": 100, "whole_band_gap_of_the_insulating_spin_eV": 1.75, "with_spin_orbit": {"sizes_of_spin_moments_μB": {"Re": 0.44}, "net_spin_moment_μB_per_formula_unit": 0.97}, "without_it_on_the_same_k_points": {"sizes_of_spin_moments_μB": {"Re": 0.45}, "net_spin_moment_μB_per_formula_unit": 1.0}, "list_of_orders": [{"order": "parallel spins", "energy_meV_per_magnetic_atom": 0}, {"order": "spins opposed in all of the Re–Re pairs at 5.81 Å, none at 5.87 Å and none at 6.38 Å", "energy_meV_per_magnetic_atom": 8.8}, {"order": "spins opposed in none of the Re–Re pairs at 5.81 Å, all at 5.87 Å and none at 6.38 Å", "energy_meV_per_magnetic_atom": 9.7}, {"order": "spins opposed in none of the Re–Re pairs at 5.81 Å, all at 5.87 Å and all at 6.38 Å", "energy_meV_per_magnetic_atom": 14.8}]}, "structure": {"cell": {"a": 6.485, "b": 6.701, "c": 9.249, "beta": 110.4}, "sites": [["K", "2e", 0.1452, 0.25, 0.3947], ["K", "2e", 0.2963, 0.25, 0.9817], ["Re", "2e", 0.6741, 0.25, 0.7722], ["S", "2e", 0.827, 0.25, 0.0244], ["S", "2e", 0.918, 0.25, 0.6593], ["S", "4f", 0.4632, 0.5086, 0.7012]], "relaxed_in": "r²SCAN+rVV10", "starting_structure": "a calculated one from the Alexandria database"}, "ground_state": {"method": "r²SCAN+rVV10", "program": "dft", "energy_above_hull_meV_per_atom": 43}, "notes_on_the_results": {"notes": ["By their coarse meshes of k-points, the list's energies can be several meV off.", "This is the lowest state found from 16 collinear starts. The list's distances and energies, per Re, are from rougher runs with fewer k-points, on the structure relaxed from parallel spins. With the full k-points, and relaxed only where that promised a gain, the best other state lies 9.6 meV per Re higher. The list leaves out further states, from +16.6 up.", "It is a half-metal, with its gap in the minority spin."]}}